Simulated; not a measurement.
{"material": "Pd(001) on C(0001) (graphite structure)", "family": "metal films on covalent crystals", "design": {"metal": "Pd(001)", "substrate": "graphite(0001)"}, "interface": "Pd(001) on C(0001) (graphite structure)", "metal_structure": "fcc", "model": "A clean film on a clean face, at 0 K. It is strained to a common cell with at least six of its atoms to a layer, and never to a smaller one or a multiple of that, even where the two lattices match, so it usually meets the face at many different sites. The work of adhesion is the work to part them, or twice the metal's surface energy if that is less. The contact angle follows from it by the Young–Dupré equation.", "method": "r²SCAN+rVV10 with PAW at 450 eV, in the DFT code. The learned potential PET-MAD searched for the face's reconstruction and the film's placing, and DFT relaxed the lowest that it found, with the ceramic's lower half held and the film's outer layers rigid. There is no dipole correction. The ceramic's surface energy is for a slab 50 Å thick, with four times the layers of the one under the film and all its atoms free, by r²SCAN+rVV10, with its own PAW datasets and a smooth cutoff centred on 450 eV, with a dipole correction and 0.05 eV of smearing. A slab half as thick gives the same within 1%. Each material's crystal, the ceramic's surface energy, the metal's and an insulator's band edges were calculated once beforehand, and aren't among this design's timed runs. The crystals and edges are from the DFT code, and a surface energy whose method isn't given above is from the DFT code.", "check_against_measurements": {"summary": "This method failed its check. The work of adhesion was compared with published wetting, mostly read at second hand. Nearly all is of liquid drops, whose works were divided by 0.78, the median ratio of the liquids' measured tensions to the calculated surface energies. On 27 pairs, changes were 0.65 J/m² off, where 0.45 was allowed and predicting none gives 0.61, and the values were 0.7 J/m² too high on average, perhaps because the measured faces were oxidised. Changes of metal on one crystal were 0.44 off, against 0.70, and changes of crystal 0.92, against 0.36. The angle was not scored, and the height and the barrier are unchecked. Only six of the listed crystals were compared, and no film of Sb, Bi or a compound.", "properties": {}}, "caution": "Some of these results are doubtful; see the notes after them.", "work_of_adhesion_J_per_m2": 0.69, "work_to_part_J_per_m2": 0.69, "work_to_part_before_sides_relax_J_per_m2": 0.78, "work_to_part_by_PET_MAD_J_per_m2": 0.21, "given_back_as_sides_relax_J_per_m2": {"film": 0.03, "ceramic": 0.07}, "contact_angle_degrees": 132, "metal_surface_energy_J_per_m2": 2.1, "ceramic_surface_energy_mean_of_both_faces_J_per_m2": 0.22, "first_layer_above_highest_ceramic_atom_angstrom": 2.36, "first_layer_to_nearest_ceramic_atom": {"Pd–C": {"least_angstrom": 2.39, "mean_angstrom": 2.61, "film_atoms": 8, "film_atoms_near_the_least": 5, "near_means_within_angstrom": 0.35}}, "in_the_top_angstrom_of_a_cell_of_the_bare_face": "2 C", "area_angstrom2": 62.6, "film_principal_strains": [0.0654, -0.0294], "angle_as_laid_between_film_shortest_in_plane_bond_and_face_shortest_repeat_degrees": 5.2, "k_mesh": [4, 3, 1], "structure_relaxed_by_PET_MAD": {"cell_angstrom": [[-1.228, 6.379, 0.0], [-9.82, 0.0, 0.0], [0.0, 0.0, 30.361]], "elements": ["C", "C", "C", "C", "C", "C", "C", "C", "C", "C", "C", "C", "C", "C", "C", "C", "C", "C", "C", "C", "C", "C", "C", "C", "C", "C", "C", "C", "C", "C", "C", "C", "C", "C", "C", "C", "C", "C", "C", "C", "C", "C", "C", "C", "C", "C", "C", "C", "C", "C", "C", "C", "C", "C", "C", "C", "C", "C", "C", "C", "C", "C", "C", "C", "C", "C", "C", "C", "C", "C", "C", "C", "C", "C", "C", "C", "C", "C", "C", "C", "C", "C", "C", "C", "C", "C", "C", "C", "C", "C", "C", "C", "C", "C", "C", "C", "Pd", "Pd", "Pd", "Pd", "Pd", "Pd", "Pd", "Pd", "Pd", "Pd", "Pd", "Pd", "Pd", "Pd", "Pd", "Pd", "Pd", "Pd", "Pd", "Pd", "Pd", "Pd", "Pd", "Pd", "Pd", "Pd", "Pd", "Pd", "Pd", "Pd", "Pd", "Pd"], "positions_angstrom": [[-8.63, 6.362, 5.5], [-8.63, 2.109, 5.5], [-9.857, 4.235, 5.5], [-6.174, 6.362, 5.5], [-6.174, 2.109, 5.5], [-7.402, 4.235, 5.5], [-3.719, 6.362, 5.5], [-3.719, 2.109, 5.5], [-4.947, 4.235, 5.5], [-1.264, 6.362, 5.5], [-1.264, 2.109, 5.5], [-2.492, 4.235, 5.5], [-6.174, 0.692, 5.5], [-7.402, 2.818, 5.5], [-8.63, 4.944, 5.5], [-3.719, 0.692, 5.5], [-4.947, 2.818, 5.5], [-6.174, 4.944, 5.5], [-1.264, 0.692, 5.5], [-2.492, 2.818, 5.5], [-3.719, 4.944, 5.5], [-8.63, 0.692, 5.5], [-9.857, 2.818, 5.5], [-1.264, 4.944, 5.5], [-7.365, 0.0, 9.065], [-8.593, 2.126, 9.065], [-9.82, 4.252, 9.065], [-4.91, 0.0, 9.065], [-6.138, 2.126, 9.065], [-7.365, 4.252, 9.065], [-2.455, 0.0, 9.065], [-3.683, 2.126, 9.065], [-4.91, 4.252, 9.065], [0.0, 0.0, 9.065], [-1.228, 2.126, 9.065], [-2.455, 4.252, 9.065], [-7.365, 1.418, 9.065], [-8.593, 3.544, 9.065], [-9.82, 5.67, 9.065], [-4.91, 1.418, 9.065], [-6.138, 3.544, 9.065], [-7.365, 5.67, 9.065], [-2.455, 1.418, 9.065], [-3.683, 3.544, 9.065], [-4.91, 5.67, 9.065], [-9.82, 1.418, 9.065], [-1.228, 3.544, 9.065], [-2.455, 5.67, 9.065], [-7.348, -0.001, 12.796], [-8.576, 2.125, 12.794], [-9.803, 4.251, 12.793], [-4.893, -0.001, 12.803], [-6.12, 2.125, 12.802], [-7.348, 4.251, 12.798], [-2.438, -0.001, 12.802], [-3.665, 2.125, 12.804], [-4.893, 4.251, 12.805], [0.017, -0.001, 12.795], [-1.21, 2.125, 12.796], [-2.438, 4.251, 12.8], [-6.12, 0.707, 12.801], [-7.348, 2.834, 12.798], [-8.576, 4.96, 12.795], [-3.665, 0.707, 12.805], [-4.893, 2.834, 12.804], [-6.12, 4.96, 12.803], [-1.21, 0.707, 12.798], [-2.438, 2.834, 12.8], [-3.665, 4.96, 12.803], [-8.576, 0.708, 12.794], [-9.803, 2.834, 12.793], [-1.21, 4.96, 12.795], [-7.336, -0.016, 16.439], [-8.563, 2.11, 16.408], [-9.788, 4.236, 16.412], [-4.883, -0.013, 16.663], [-6.114, 2.114, 16.608], [-7.339, 4.239, 16.502], [-2.422, -0.022, 16.645], [-3.653, 2.106, 16.678], [-4.882, 4.237, 16.706], [-9.784, -0.017, 16.471], [-1.189, 2.107, 16.525], [-2.415, 4.231, 16.604], [-7.339, 1.401, 16.476], [-8.563, 3.526, 16.414], [-9.788, 5.652, 16.407], [-4.881, 1.407, 16.654], [-6.116, 3.532, 16.614], [-7.342, 5.655, 16.533], [-2.419, 1.398, 16.654], [-3.647, 3.526, 16.7], [-4.876, 5.658, 16.677], [-9.787, 1.4, 16.436], [-1.192, 3.524, 16.497], [-2.416, 5.649, 16.599], [-8.134, 4.71, 19.171], [-6.439, 2.309, 19.093], [-5.991, 6.307, 19.088], [-11.948, 5.512, 19.098], [-10.26, 3.116, 19.17], [-9.809, 7.102, 19.188], [-14.106, 3.912, 19.047], [-13.625, 7.891, 19.086], [-7.872, 6.706, 21.025], [-6.173, 4.299, 21.001], [-4.505, 1.917, 21.0], [-11.748, 7.499, 21.024], [-10.053, 5.109, 21.035], [-8.339, 2.716, 21.033], [-13.885, 5.904, 21.002], [-12.218, 3.524, 21.002], [-8.121, 4.71, 22.915], [-6.434, 2.318, 22.915], [-5.973, 6.304, 22.915], [-11.958, 5.507, 22.915], [-10.27, 3.115, 22.915], [-9.809, 7.102, 22.915], [-14.106, 3.912, 22.915], [-13.645, 7.899, 22.915], [-7.891, 6.703, 24.86], [-6.203, 4.311, 24.86], [-4.516, 1.919, 24.86], [-11.727, 7.5, 24.86], [-10.04, 5.108, 24.86], [-8.352, 2.716, 24.86], [-13.876, 5.906, 24.86], [-12.188, 3.514, 24.86]]}, "structure_relaxed_by_DFT": {"cell_angstrom": [[-1.228, 6.379, 0.0], [-9.82, 0.0, 0.0], [0.0, 0.0, 30.361]], "elements": ["C", "C", "C", "C", "C", "C", "C", "C", "C", "C", "C", "C", "C", "C", "C", "C", "C", "C", "C", "C", "C", "C", "C", "C", "C", "C", "C", "C", "C", "C", "C", "C", "C", "C", "C", "C", "C", "C", "C", "C", "C", "C", "C", "C", "C", "C", "C", "C", "C", "C", "C", "C", "C", "C", "C", "C", "C", "C", "C", "C", "C", "C", "C", "C", "C", "C", "C", "C", "C", "C", "C", "C", "C", "C", "C", "C", "C", "C", "C", "C", "C", "C", "C", "C", "C", "C", "C", "C", "C", "C", "C", "C", "C", "C", "C", "C", "Pd", "Pd", "Pd", "Pd", "Pd", "Pd", "Pd", "Pd", "Pd", "Pd", "Pd", "Pd", "Pd", "Pd", "Pd", "Pd", "Pd", "Pd", "Pd", "Pd", "Pd", "Pd", "Pd", "Pd", "Pd", "Pd", "Pd", "Pd", "Pd", "Pd", "Pd", "Pd"], "positions_angstrom": [[-8.63, 6.362, 5.5], [-8.63, 2.109, 5.5], [-9.857, 4.235, 5.5], [-6.174, 6.362, 5.5], [-6.174, 2.109, 5.5], [-7.402, 4.235, 5.5], [-3.719, 6.362, 5.5], [-3.719, 2.109, 5.5], [-4.947, 4.235, 5.5], [-1.264, 6.362, 5.5], [-1.264, 2.109, 5.5], [-2.492, 4.235, 5.5], [-6.174, 0.692, 5.5], [-7.402, 2.818, 5.5], [-8.63, 4.944, 5.5], [-3.719, 0.692, 5.5], [-4.947, 2.818, 5.5], [-6.174, 4.944, 5.5], [-1.264, 0.692, 5.5], [-2.492, 2.818, 5.5], [-3.719, 4.944, 5.5], [-8.63, 0.692, 5.5], [-9.857, 2.818, 5.5], [-1.264, 4.944, 5.5], [-7.365, 0.0, 9.065], [-8.593, 2.126, 9.065], [-9.82, 4.252, 9.065], [-4.91, 0.0, 9.065], [-6.138, 2.126, 9.065], [-7.365, 4.252, 9.065], [-2.455, 0.0, 9.065], [-3.683, 2.126, 9.065], [-4.91, 4.252, 9.065], [0.0, 0.0, 9.065], [-1.228, 2.126, 9.065], [-2.455, 4.252, 9.065], [-7.365, 1.418, 9.065], [-8.593, 3.544, 9.065], [-9.82, 5.67, 9.065], [-4.91, 1.418, 9.065], [-6.138, 3.544, 9.065], [-7.365, 5.67, 9.065], [-2.455, 1.418, 9.065], [-3.683, 3.544, 9.065], [-4.91, 5.67, 9.065], [-9.82, 1.418, 9.065], [-1.228, 3.544, 9.065], [-2.455, 5.67, 9.065], [-7.336, -0.017, 12.549], [-8.564, 2.109, 12.541], [-9.792, 4.236, 12.541], [-4.882, -0.017, 12.595], [-6.109, 2.109, 12.581], [-7.337, 4.236, 12.564], [-2.426, -0.017, 12.596], [-3.654, 2.109, 12.603], [-4.882, 4.236, 12.604], [0.029, -0.017, 12.55], [-1.198, 2.11, 12.565], [-2.426, 4.236, 12.582], [-6.11, 0.692, 12.575], [-7.338, 2.818, 12.558], [-8.565, 4.944, 12.546], [-3.655, 0.692, 12.604], [-4.883, 2.818, 12.602], [-6.11, 4.944, 12.59], [-1.199, 0.692, 12.57], [-2.427, 2.818, 12.587], [-3.654, 4.944, 12.599], [-8.565, 0.692, 12.54], [-9.792, 2.818, 12.544], [-1.2, 4.944, 12.555], [-7.349, -0.015, 15.87], [-8.575, 2.113, 15.825], [-9.8, 4.24, 15.833], [-4.901, -0.016, 16.152], [-6.131, 2.11, 16.081], [-7.354, 4.237, 15.961], [-2.432, -0.015, 16.132], [-3.664, 2.109, 16.18], [-4.898, 4.237, 16.208], [-9.795, -0.011, 15.904], [-1.198, 2.115, 15.984], [-2.425, 4.239, 16.079], [-7.352, 1.401, 15.91], [-8.575, 3.528, 15.836], [-9.801, 5.656, 15.824], [-4.894, 1.405, 16.143], [-6.131, 3.529, 16.096], [-7.357, 5.653, 15.995], [-2.425, 1.406, 16.142], [-3.656, 3.532, 16.201], [-4.889, 5.66, 16.178], [-9.799, 1.405, 15.864], [-1.202, 3.532, 15.95], [-2.425, 5.658, 16.067], [-8.136, 4.735, 18.631], [-6.46, 2.347, 18.534], [-5.993, 6.326, 18.534], [-11.918, 5.49, 18.542], [-10.243, 3.103, 18.631], [-9.803, 7.108, 18.668], [-14.1, 3.919, 18.506], [-13.613, 7.887, 18.533], [-7.867, 6.717, 20.501], [-6.178, 4.313, 20.476], [-4.506, 1.93, 20.462], [-11.738, 7.501, 20.501], [-10.043, 5.112, 20.513], [-8.333, 2.726, 20.512], [-13.872, 5.906, 20.463], [-12.2, 3.523, 20.476], [-8.115, 4.716, 22.359], [-6.427, 2.324, 22.359], [-5.966, 6.311, 22.359], [-11.951, 5.513, 22.359], [-10.263, 3.121, 22.359], [-9.803, 7.108, 22.359], [-14.099, 3.919, 22.359], [-13.639, 7.905, 22.359], [-7.885, 6.709, 24.305], [-6.197, 4.317, 24.305], [-4.509, 1.925, 24.305], [-11.721, 7.507, 24.305], [-10.033, 5.115, 24.305], [-8.345, 2.723, 24.305], [-13.869, 5.912, 24.305], [-12.181, 3.52, 24.305]]}, "notes_on_the_results": {"warnings": ["The ceramic's top, from which the height is taken, is at its highest C, and 0.31 Å above the bare face's. Of the atoms in its outer 1 Å, 12 of 24 C have risen by 0.17 to 0.31 Å. The rest have kept their heights within 0.1 Å.", "The ceramic itself would cleave for less than the work of adhesion, at 0.43 J/m².", "The film lies on a thinner slab than the surface energy is for, and wasn't tried on a thicker one.", "PET-MAD has no long-range dispersion, and widens the gaps between this crystal's layers. The lowest is held 6% too wide. DFT may have stopped before the upper ones closed, so a rise of the whole top layer isn't the film's doing, and the work to part may be a little low."]}, "run_times": ["search of a film's placings with PET-MAD (128 atoms): 127 s on 16 vCPUs (AMD EPYC).", "r²SCAN+rVV10 relaxation of a slab, 5 runs (32 to 128 atoms): 39 to 640 s each on 16 vCPUs (AMD EPYC, Intel Xeon)."]}